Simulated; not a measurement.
{"property": "adsorption energy", "adsorbate": "SiH3Cl", "adsorbate_name": "chlorosilane", "adsorbate_formula": "H3ClSi", "surface": "a free monolayer of MoS₂", "series": ["Adsorption of the chlorosilanes on a free monolayer of MoS₂, changing the number of Cl"], "definition": "The energy of the slab with one adsorbate, less those of the relaxed clean slab and the free adsorbate, so that a negative one means binding. It has no zero-point, thermal or spin–orbit term.", "method": "Plane-wave PAW DFT, with a dipole correction and Gaussian smearing of 0.01 eV, extrapolated to none. r²SCAN+rVV10 relaxed the slabs at a cutoff of 570 eV with a shifted 2×2 mesh. rev-vdW-DF2, RPBE-D3, HSE06-D3 and ωB97M-V are self-consistent single points on those structures, at 510 eV (570 for ωB97M-V). D3 is the dftd3 library's, with zero damping for RPBE and Becke–Johnson damping for HSE06. The free adsorbate is in a box, at Γ. The DFT code's cutoffs are the middle of a smooth edge, and its single points have its search for lower electronic states. The slab's runs have no spin, and that with the adsorbate was tested for a magnetic state.", "slab": "The sheet has the bulk crystal's lattice, and one atom is held so that it can't drift. Its cell has 32 S and 16 Mo, and one adsorbate on one side, which is 0.72 per nm².", "search": "The learned potential PET-MAD with D3 proposed poses from 80 starts and 48 further moves. DFT took a few steps in 10 trials, and went on to relax 4. The search was for the whole molecule, and didn't look for its reactions, whose products may lie much lower. Starts were put in contact, so a barrier may lie between the gas and a structure here.", "known_errors": "Against 9 measured energies of hydrocarbons, N₂ and CO on graphite or graphene, r²SCAN+rVV10 passed our check. It missed them by 0.01 eV on average (3% of their mean), and changes between like cases by 0.02 eV (7%). The other methods' errors in the energies were 6% in rev-vdW-DF2 and 6% in RPBE-D3. None of those adsorbates had Cl or Si, so this case counts as unchecked. In 76 adsorptions of molecules on silicon and, less often, its oxide and nitride, mostly weak ones, the mean differences from our values corrected to CCSD(T) were 8% (0.05 eV) for r²SCAN+rVV10, 10% for rev-vdW-DF2, 12% for ωB97M-V, 15% for RPBE-D3 and 17% for HSE06-D3. In 70 random cases, two searches that were at least as thorough as this one differed by over 0.05 eV in five (by up to 1.2 eV, or about 50%), and in a sixth only one of them found a minimum with the molecule whole. So a lower structure is missed in a few per cent or more. In 25 cases, 1.3 to 2 times the area moved the energy by 0.02 eV on average (1%), and 0.19 at most. In 27 cases on nine crystalline faces, a slab half as thick again moved it by 0.01 eV on average (1%) and 0.08 at most, but on rutile TiO₂(110) the thickness moved it by up to 0.3 eV (12%).", "adsorption_energy_eV": {"r²SCAN+rVV10": -0.26, "rev-vdW-DF2": -0.27, "RPBE-D3": -0.3, "HSE06-D3": -0.43, "ωB97M-V": -0.33}, "agreement": "The 5 functionals agree on the sign. They span 0.17 eV, or 65% of r²SCAN+rVV10's value.", "in_r²SCAN+rVV10": {"geometry": {"about": "A bond here is a distance within 0.4 Å of the sum of two covalent radii, or 0.3 Å with H.", "binding": "No atom of it is within bonding distance of the surface, and it has no ordinary hydrogen bond.", "pair_that_comes_nearest_to_a_bond_ang": {"adsorbate Si to surface S": 3.52}, "height_of_its_lowest_Cl_over_the_outermost_S_ang": 3.27, "its_most_changed_bonds_free_and_adsorbed_ang": {"Si–Cl": [[2.053, 2.057]], "Si–H": [[1.477, 1.479], [1.477, 1.478], [1.477, 1.478]]}, "largest_move_in_the_slab_but_for_H_ang": {"S": 0.01}, "shortest_distance_to_its_periodic_images_ang": 9.87}, "parts_of_the_energy_eV": {"straining_the_slab": 0.0, "straining_the_adsorbate": 0.0, "joining_the_two_in_those_shapes": -0.26}, "rVV10's_term_within_the_whole_eV": -0.19, "bader_charges_e": {"net_on_the_adsorbate's_atoms": 0.0}, "dipole_of_the_free_adsorbate_debye": 1.23, "shift_of_the_vacuum_level_on_adsorption_eV": -0.05, "vibrations": {"about": "Harmonic and unscaled. The slab is fixed. Modes against the surface are rough, and those under 100 cm⁻¹ aren't listed.", "free_per_cm": [2257, 2256, 2244, 952, 952, 946, 660, 660, 545], "adsorbed_per_cm": [2250, 2248, 2235, 952, 942, 934, 656, 654, 537, 166], "change_of_zero_point_energy_on_adsorption_eV": 0.02}, "structure": {"about": "In Å, from the slab's nearest atom, with z along the outward normal.", "cell_ang": [[12.693, 0.0, 0.0], [-6.346, 10.992, 0.0], [0.0, 0.0, 20.0]], "adsorbate": ["Si 0.28 0.46 3.48", "H 0.42 0.76 4.92", "H 1.52 0.79 2.76", "H -0.86 1.21 2.91", "Cl -0.10 -1.55 3.28"], "nearest_atoms_of_the_slab": ["S 0.00 0.00 0.00", "S 3.17 0.00 0.01", "S -1.59 2.75 0.01", "S 1.59 2.75 0.01", "S -1.59 -2.75 0.01", "S 1.59 -2.75 0.01", "S -3.17 0.00 0.01", "Mo 1.59 0.92 -1.55", "Mo -1.59 0.92 -1.55", "S 4.76 2.75 0.01"]}}, "orbital_levels_from_the_vacuum_eV": {"about": "A thin slab's edges differ from a thick crystal's, and may be those of either face. An empty level within 1.2 eV of the vacuum is left out.", "r²SCAN+rVV10": {"clean_slab_over_the_whole_zone": {"highest_filled": -6.16, "lowest_empty": -4.4}, "free_adsorbate": {"highest_filled": -8.0}, "clean_slab_on_the_mesh": {"highest_filled": -6.19, "lowest_empty": -4.34}, "with_the_adsorbate_on_the_mesh": {"highest_filled": -6.13, "lowest_empty": -4.29, "shares_of_those_on_the_adsorbate": [0.01, 0.0]}}, "HSE06": {"clean_slab_over_the_whole_zone": {"highest_filled": -6.38, "lowest_empty": -4.23}, "free_adsorbate": {"highest_filled": -8.64}, "clean_slab_on_the_mesh": {"highest_filled": -6.44, "lowest_empty": -4.16}, "with_the_adsorbate_on_the_mesh": {"highest_filled": -6.4, "lowest_empty": -4.13, "shares_of_those_on_the_adsorbate": [0.0, 0.0]}}}, "runs_below": "They are those on the slab with its adsorbate, and any that ran out of memory. The references' had like inputs, and are left out with their warnings. The first steps were stopped after six on purpose, which the DFT code can call a failure.", "run_times": ["search for poses with the learned potential PET-MAD-S 1.6.0 and D3 (53 atoms): 353 s on 16 vCPUs (Intel Xeon).", "r²SCAN+rVV10 first steps from several poses in the DFT code, 3 runs (53 atoms): 194 to 503 s each on 8 vCPUs (AMD EPYC, Intel Xeon).", "r²SCAN+rVV10 relaxation, 3 runs (53 atoms): 31 to 60 s each on 8 vCPUs (AMD EPYC, Intel Xeon).", "r²SCAN+rVV10 forces at displaced structures, for vibrations, in the DFT code (53 atoms): 1,070 s on 8 vCPUs (Intel Xeon).", "r²SCAN+rVV10 single point, 2 runs (53 atoms): 298 to 821 s each on 8 vCPUs (AMD EPYC, Intel Xeon).", "rev-vdW-DF2 and RPBE single points (53 atoms): 59 s on 8 vCPUs (Intel Xeon).", "HSE06 single point (53 atoms): 789 s on 8 vCPUs (Intel Xeon).", "run in the DFT code that needed more memory: 2,298 s on 8 vCPUs (Intel Xeon).", "ωB97M-V single point (53 atoms): 2,190 s on 16 vCPUs (Intel Xeon)."]}